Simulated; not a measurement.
{"formula": "CaSc2O4", "space_group": "Fd-3m", "property": "electronic permittivity and Born charges", "method": {"name": "HSE06 perturbation theory, with the ions held, on the structure from r²SCAN", "program": "dft", "known_error": "In our tests of HSE06 on 19 crystals without moments, the electronic permittivity was typically 2% from the measured one, and at worst 35% too low."}, "notes": ["The indices and the reflectance, at normal incidence, hold well below the gap and above the vibrations, and the polarisability is by Clausius and Mossotti's relation.", "Tensors have x along a and y in the plane of a and b, and a Born tensor is that of the atom at its site's listed position, with a row for each direction of the field.", "The structure's stability wasn't tested in HSE06.", "The remaining notes are on the crystal's structure and ground state.", "The gap in r²SCAN is typically 20 to 30% too narrow, by our tests."], "values": {"electronic_permittivity": 3.5, "refractive_index": 1.87, "principal_refractive_indices": [1.871, 1.871, 1.871], "birefringence": 0.0, "reflectance_below_the_gap": 0.092, "electronic_polarisability_Å3_per_formula_unit": 10.1, "electronic_permittivity_tensor": [[3.5, 0, 0], [0, 3.5, 0], [0, 0, 3.5]], "born_charges_e": [{"site": "Ca", "mean": 2.44}, {"site": "Sc", "mean": 3.53, "tensor": [[3.53, 0.67, 0.67], [0.67, 3.53, 0.67], [0.67, 0.67, 3.53]]}, {"site": "O", "mean": -2.37, "tensor": [[-2.37, 0.05, 0.05], [0.05, -2.37, 0.05], [0.05, 0.05, -2.37]]}]}, "structure": {"origin_choice": 2, "cell": {"a": 9.068}, "sites": [["Ca", "8a", 0.125, 0.125, 0.125], ["Sc", "16d", 0.5, 0.5, 0.5], ["O", "32e", 0.2662, 0.2662, 0.2662]], "relaxed_in": "r²SCAN", "starting_structure": "a calculated one from the Open Quantum Materials Database"}, "ground_state": {"method": "r²SCAN", "program": "dft", "energy_above_hull_meV_per_atom": 25, "magnetic_order": "none"}, "notes_on_the_results": {"notes": ["The remaining notes are on the crystal's structure and ground state.", "The crystal lies 25 meV per atom above another structure of this formula, a measured one (COD 1528585) in space group Pnma."]}, "run_times": {"this_property": ["HSE06 single point (14 atoms, 16 k-points): 8 s on 16 vCPUs (AMD EPYC).", "HSE06 DFPT permittivity and Born charges with their ground state (14 atoms, 16 k-points): 36 s on 16 vCPUs (AMD EPYC).", "Together these used 12 vCPU-minutes."]}}